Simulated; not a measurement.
{"film": "amorphous In–Zn oxide (In:Zn = 2:1)", "defect": "an oxygen vacancy", "method": "Plane-wave PAW DFT in VASP 6.6.1, with the potentials In_d, Ga_d_GW, Zn, O and H, at 450 eV, in a periodic amorphous cell of about 72 metal atoms, made self-consistent at the one k-point (¼, ¼, ¼). Each run begins with a rough one in PBEsol, which in a charged cell gives a BRMIX warning, as it starts from neutral atoms. Every run is a single point at a structure that r²SCAN relaxed in our DFT code, in a cell that a learned potential had quenched. A defect's structure is a minimum from a search about one site. It needn't be the lowest there, nor its charge the stable one. The cell has one defect for about 100 O, and a uniform background cancels any charge. Its O are matched to the perfect film's by the least movement, which also names any vacant site, and a distance from the defect is from the nearest of that site and its H. r²SCAN and LAK are meta-GGAs, and HSE06 is a screened hybrid. A shift is a core electron's binding energy, as XPS sees it, less its element's mean in the perfect cell. An initial-state shift has no hole, and is that of the depth of r²SCAN's 1s level, for the metals too. A shift with the hole comes from the cost in total energy of taking an electron from one atom's O 1s, In 3d, Ga 2p or Zn 2p shell and out of the cell, while the valence electrons relax, without spin, and the atoms and the other core electrons are held. That cost less the 1s level's depth is set against its mean over eight O, or two atoms of that metal, drawn at random from the perfect cell, and the difference is added to the initial-state shift. A defect's cell is aligned with the perfect one on the levels of the half of the atoms that lie furthest from the defect. The atoms described are any hydroxyl's O, the nearest metal to any H on metal and, where electrons are trapped, the nearby metal or pair of metals whose spheres gain most s electrons in r²SCAN. Beside an H, those must also match the metals that hold the electrons in our DFT code. If that leaves no O or no metal, the most changed one is added, which is that within 4 Å whose 1s level the defect moves most, up or down. In, Ga and Zn count as bonded to O within 2.65, 2.35 and 2.5 Å, and to H within 2.45, 2.2 and 2.25, and H to O within 1.3.", "film's_making": "The film is modelled by 8 cubic, periodic and stoichiometric cells of 168 atoms, with no surface and no hydrogen of their own. A learned potential cooled each from a melt, at 30 K/ps from 1,900 to 700 K, at no pressure. Most compositions were cooled more slowly, but those like this one then tend to crystallise. r²SCAN relaxed the cells to zero pressure, though a cube keeps a shear stress of about 1 GPa, and aged them: it put a vacancy (neutral, and +2) or a proton at each O, or a hydride beside each metal atom, relaxed, undid that and relaxed again, and kept any form that was over 0.04 eV lower with no O–O or metal–metal bond. A wider search can still find lower ones. A sputtered or ALD film isn't made so, and its structure may differ.", "known_errors": "An initial-state shift can have the wrong sign beside a defect: in our first 450 or so defects, r²SCAN's hole added 0.4 to 1.0 eV at a hydroxyl, and took 0.3 to 1.0 eV from a metal with trapped electrons, 0.2 ± 0.1 from a hydride's metal and 0.1 ± 0.2 from an O beside a vacancy. Beside a charged defect that was alone, with no free carriers, the shifts would be roughly 0.2 eV higher for each positive charge and lower for each negative one, which can be 100% of them, and that isn't added. The few drawn atoms leave the zero of the shifts with a hole unsure by about 0.04 eV, or 8% of a shift of 0.5 eV. In five defects' cells, a cutoff of 600 eV or four k-points moved r²SCAN's shifts by at most 0.01 eV, or 2% of their mean size. Between gases, such shifts were within about 5% of those of PySCF with all electrons, though each metal had only two or three gases. No larger cell was tried, and no second code has repeated a film.", "lab_check": "Against hydroxyls' measured O 1s shifts in eight crystalline hydroxides and oxyhydroxides, r²SCAN's were 14% (0.16 eV) off on average, mostly too small, which passes our bar of 25%. LAK's and HSE06's were 12% off. In amorphous InGaZnO₄, ZnGa₂O₄ and ZnAl₂O₄, seven separations of O 1s from a metal's line, less the same in that metal's own oxide, were 92% (0.23 eV) off in r²SCAN, which misses that bar, though the sources themselves scatter by 0.1 to 0.3 eV. The shifts of metal–metal bonds in GaSe and InSe had the right sign and were 33% too small, but are too few for a test. No shift at a vacancy or a hydride was checked.", "series": "XPS shifts: oxygen vacancies in amorphous In–Zn oxide (In:Zn = 2:1)", "cell": {"name": "cell 8, site 105", "atoms_with_no_defect": "In48 Zn24 O96", "side_Å": 13.08, "film's_density_g/cm³": 6.48}, "charge": "+2", "metals_about_the_vacant_site_in_the_perfect_film": "In4", "atoms_within_4_Å_of_the_defect_or_described_below,_by_their_numbers_in_this_cell,_xyz_in_Å": "the vacant site: 0.00 0.00 0.00; In 2: -0.18 -1.52 -1.38; O 160: 0.53 0.59 2.14; In 10: -1.37 1.35 1.22; O 153: -0.11 0.33 -2.33; O 142: 1.67 -1.79 -0.44; In 42: 2.23 -0.39 1.14; O 78: -0.42 2.57 -0.12; In 20: 1.00 1.94 -1.45; O 124: 2.50 0.83 -0.49; O 122: -2.25 -1.50 -0.68; O 85: -2.09 -0.38 2.17; O 157: 0.14 -2.24 2.39; O 149: -2.96 1.49 -0.27; In 33: -1.90 -2.41 1.28; O 82: -0.50 -3.43 -0.05; In 18: -0.49 -0.63 3.66; Zn 57: -1.97 2.83 -1.62; In 45: 1.45 -3.46 0.90; In 3: -3.50 0.05 -1.67", "atoms": [{"line": "O 1s of atom 142", "is": "the most changed O within 4 Å", "neighbours_(and_how_many_O_each_metal_has)": "In at 2.09 Å (5 O), In at 2.15 Å (6 O), In at 2.18 Å (5 O), In at 2.31 Å (6 O)", "from_the_defect_Å": 2.48, "in_the_perfect_film": "In at 2.14 Å (6 O), In at 2.14 Å (6 O), In at 2.16 Å (6 O), In at 2.26 Å (6 O)", "moved_from_there_Å": 0.24, "initial-state_shift_in_r²SCAN_eV": 0.22, "of_which_the_change_from_the_perfect_film_eV": 0.7, "shift_with_the_hole_eV": {"r²SCAN": 0.12, "LAK": 0.12, "HSE06": 0.15}}, {"line": "In 3d of atom 10", "is": "the most changed metal within 4 Å", "neighbours": "O at 2.05, 2.07, 2.09, 2.18 and 2.24 Å; nearest metal Zn at 2.90 Å", "from_the_defect_Å": 2.28, "in_the_perfect_film": "O at 2.10, 2.13, 2.15, 2.16, 2.22 and 2.24 Å; nearest metal Zn at 2.92 Å", "moved_from_there_Å": 0.22, "initial-state_shift_in_r²SCAN_eV": -0.05, "of_which_the_change_from_the_perfect_film_eV": 0.7, "shift_with_the_hole_eV": {"r²SCAN": -0.07, "LAK": -0.11, "HSE06": -0.08}}], "other_atoms_within_4_Å": {"columns": "the atom (and its neighbours), its distance from the defect in Å, its initial-state shift in r²SCAN, and the change in that from the perfect film, in eV", "rows": ["In 2 (5 O, was 6 O) 2.06 0.02 0.68", "O 160 (In4) 2.28 0.62 0.64", "O 153 (In3) 2.35 -0.19 0.43", "In 42 (5 O, was 6 O) 2.54 0.23 0.27", "O 78 (In2Zn2) 2.61 -0.38 0.44", "In 20 (6 O) 2.62 -0.38 0.06", "O 124 (In3Zn) 2.68 -0.49 0.13", "O 122 (In3Zn) 2.79 0.25 0.40", "O 85 (In4) 3.04 0.59 0.34", "O 157 (In4) 3.28 0.07 0.14", "O 149 (In2Zn2) 3.32 -0.20 0.16", "In 33 (6 O) 3.33 0.34 0.12", "O 82 (In3Zn) 3.46 0.17 0.20", "In 18 (6 O) 3.75 0.17 0.23", "Zn 57 (5 O) 3.81 -0.11 0.07", "In 45 (6 O) 3.86 0.14 0.12", "In 3 (5 O) 3.87 -0.04 0.12"]}, "initial-state_shifts_in_r²SCAN_of_the_cell's_95_O": {"mean_change_from_the_perfect_film_of_the_10_within_4_Å_eV": 0.36, "greatest_eV": {"here": 0.87, "at_the_same_sites_in_the_perfect_film": 0.82}, "number_over_+0.8_eV": {"here": 1, "at_the_same_sites_in_the_perfect_film": 1}}, "rough_addition_to_the_shifts_beside_the_defect_if_it_were_alone,_with_no_background_or_free_carriers,_as_a_point_charge_in_the_film's_calculated_static_permittivity_eV": 0.36, "mean_seconds_for_one_hole_on_16_vCPUs,_with_the_last_two_starting_from_r²SCAN's_orbitals": {"the start in PBEsol": 222, "r²SCAN": 490, "LAK": 433, "HSE06": 2202}, "run_times": ["r²SCAN ground state, with core levels and field gradients, in VASP, 2 runs (167 to 168 atoms): 753 to 854 s each on 16 vCPUs (AMD EPYC).", "single points with a core hole in r²SCAN, then LAK, then HSE06, in VASP, 2 runs (167 atoms): 3,093 to 3,602 s each on 16 vCPUs (AMD EPYC, Intel Xeon).", "LAK ground state, with core levels and field gradients, in VASP (167 atoms): 599 s on 16 vCPUs (Intel Xeon).", "HSE06 ground state, with core levels and field gradients, in VASP (167 atoms): 2,557 s on 16 vCPUs (Intel Xeon)."]}